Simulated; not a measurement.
{"formula": "Mg3Au2In", "space_group": "P4/mmm", "property": "electric field gradients and quadrupole couplings", "method": {"name": "r²SCAN", "program": "dft", "known_error": "These runs use's own PAW data, which differ from the ground state's."}, "notes": ["The gradients are for atoms at rest. Vzz is the tensor's principal value of largest size. A coupling is the size of eQVzz/h, for the isotope's tabulated quadrupole moment Q (Stone, IAEA, INDC(NDS)-0833, 2021). A site's number counts its element's sites in the structure's order.", "Spin–orbit coupling is left out, which can move the gradients at and beside Au and In. In our tests it moved some heavy elements' by next to nothing, and Bi's in Bi₂Se₃ by over half."], "caution": "Some of these results are doubtful; see the notes after them.", "values": {"sites": {"Mg1": {"Vzz_1e21_V_per_m2": 0.2, "asymmetry": 0.0, "isotope": "25Mg", "quadrupole_coupling_size_MHz": 0.983, "highest_NQR_line_MHz": 0.295}, "Mg2": {"Vzz_1e21_V_per_m2": 0.36, "asymmetry": 0.0, "isotope": "25Mg", "quadrupole_coupling_size_MHz": 1.72, "highest_NQR_line_MHz": 0.517}, "Au": {"Vzz_1e21_V_per_m2": 2.53, "asymmetry": 0.0, "Vzz_axis": "along c", "isotope": "197Au", "quadrupole_coupling_size_MHz": 33.4, "highest_NQR_line_MHz": 16.7}, "In": {"Vzz_1e21_V_per_m2": null}}}, "structure": {"cell": {"a": 3.276, "c": 10.768}, "sites": [["Mg", "1a", 0, 0, 0], ["Mg", "2g", 0, 0, 0.2994], ["Au", "2h", 0.5, 0.5, 0.1519], ["In", "1d", 0.5, 0.5, 0.5]], "relaxed_in": "r²SCAN", "starting_structure": "a calculated one from the Alexandria database"}, "ground_state": {"method": "r²SCAN", "program": "dft", "energy_above_hull_meV_per_atom": 29, "magnetic_order": "none"}, "notes_on_the_results": {"notes": ["In 10²¹ V/m², Vzz comes out as −0.77 (asymmetry 0.00) at In. That isn't given as a value, since it changes much with the k-points.", "By Löwdin's projections in the DFT code, Au's d orbitals hold 9.83 electrons, and dxy + dx²−y² − (dxz + dyz)/2 − dz² is 0.00, with z along the axis of Vzz. These counts move charge from anions to cations, so they compare only between sites with like neighbours, and to about 0.03 electron. A positive imbalance makes Vzz more positive, but uneven p orbitals, which aren't counted, often outweigh it.", "The gradient at Au is less sure than the known error says. Those of linear gold(I) were 11 to 38% too small, and those of square-planar gold(III) up to 1.9 mm/s off, most of all where the measured one is near zero.", "At Mg1 and Mg2, a coarser mesh of k-points may change the gradient by up to a quarter, or by 0.04 × 10²¹ V/m² where it is small."]}, "run_times": {"this_property": ["r²SCAN single point with electric field gradients (6 atoms, 3,380 k-points): 34 s on 4 vCPUs (Intel Xeon).", "r²SCAN single point with electric field gradients on a coarser k-mesh as a check (6 atoms, 1,568 k-points): 32 s on 4 vCPUs (Intel Xeon).", "r²SCAN single point (6 atoms, 726 k-points): 14 s on 4 vCPUs (AMD EPYC).", "Together these used 5.3 vCPU-minutes."]}}